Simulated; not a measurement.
{"formula": "Ba2NiBi5", "space_group": "I4mm", "property": "electric field gradients and quadrupole couplings", "method": {"name": "r²SCAN+rVV10", "program": "our DFT code", "known_error": "In our tests on 74 crystals, 83 quadrupole couplings of various elements lay typically 10% from the measured ones, and within 25% four times in five, though small ones can be far off."}, "notes": ["The gradients are for atoms at rest. Vzz is the tensor's principal value of largest size. A coupling is the size of eQVzz/h, for the isotope's tabulated quadrupole moment Q (Stone, IAEA, INDC(NDS)-0833, 2021, and for Bi arXiv:2503.19488). A site's number counts its element's sites in the structure's order. The gradients are calculated with harder PAW data than usual, which can change the gradients at elements other than Bi by about a tenth.", "Spin–orbit coupling is left out, which can move the gradients at and beside Bi. In our tests it moved some heavy elements' by next to nothing, and Bi's in Bi₂Se₃ by over half.", "The gradient at Ni is less sure than the known error says. In our repeats of gradients over 0.3 × 10²¹ V/m² that passed our other checks, our DFT code's and VASP's sizes differed by over a quarter at 17 of 48 sites of Ni and 12 of 44 of Ir, against 4% of all others."], "caution": "Some of these results are doubtful; see the notes after them.", "structure": {"cell": {"a": 7.071, "c": 10.81}, "sites": [["Ba", "4b", 0, 0.5, 0], ["Ni", "2a", 0, 0, 0.1989], ["Bi", "2a", 0, 0, 0.458], ["Bi", "8c", 0.2446, 0.2446, 0.7474]], "relaxed_in": "r²SCAN+rVV10", "starting_structure": "a calculated one from the Alexandria database"}, "values": {"sites": {"Ba": {"Vzz_1e21_V_per_m2": 4.69, "asymmetry": 0.32, "isotope": "137Ba", "quadrupole_coupling_size_MHz": 26.8, "highest_NQR_line_MHz": 13.6}, "Ni": {"Vzz_1e21_V_per_m2": -2.09, "asymmetry": 0.0, "isotope": "61Ni", "quadrupole_coupling_size_MHz": 8.19, "highest_NQR_line_MHz": 4.1}, "Bi1": {"Vzz_1e21_V_per_m2": 52.1, "asymmetry": 0.0, "Vzz_axis": "along c (towards a neighbouring Ni)", "isotope": "209Bi", "quadrupole_coupling_size_MHz": 532, "highest_NQR_line_MHz": 88.7}, "Bi2": {"Vzz_1e21_V_per_m2": -63.0, "asymmetry": 0.22, "Vzz_axis": "at 57° to its shortest bond (to Ni)", "isotope": "209Bi", "quadrupole_coupling_size_MHz": 643, "highest_NQR_line_MHz": 107}}}, "ground_state": {"method": "r²SCAN+rVV10", "program": "our DFT code", "energy_above_hull_meV_per_atom": 137, "magnetic_order": "none"}, "notes_on_the_results": {"notes": ["By Löwdin's projections, Bi1's p orbital along the axis of Vzz holds 0.95 electrons, and the two across it 1.12 each on average; Bi2's p orbital along the axis of Vzz holds 1.31 electrons, and the two across it 1.01 each on average. These counts move charge from anions to cations, so they compare only between sites with like neighbours, and to about 0.03 electron. In our tests such counts followed large changes of a gradient, but not always those of about 10%.", "At Ba and Ni, a coarser mesh of k-points may change the gradient by up to a quarter, or by 0.04 × 10²¹ V/m² where it is small."]}, "run_times": {"this_property": ["Our DFT code, r²SCAN+rVV10 single point with electric field gradients, 2 runs (8 atoms, 800 eV cutoff): 39 s (9×9×9 k-mesh) and 56 s (1,600 k-points) on 16 vCPUs (AMD EPYC).", "Our DFT code, r²SCAN+rVV10 single point (8 atoms, 7×7×7 k-mesh): 63 s on 4 vCPUs (Intel Xeon).", "Together these used 30 vCPU-minutes."]}}